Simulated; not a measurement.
{"formula": "CrNi5Rh2", "space_group": "Pbam", "property": "magnetic ground state among collinear orders", "method": {"name": "r²SCAN", "program": "dft", "known_error": "On metals of V to Ni other than oxides and halides in our tests, it told rightly whether a magnet has a net moment or is an antiferromagnet in 82 of 96, made strong magnets' net moments 14% too large on average, and gave moments to 13 of 22 that have no magnetic order. Its competing phases and elements may have used any of our builds. Put on one zero, their energies agreed within 0.13 meV per atom in nine of ten, but about one magnetic run in fifty ended in another state."}, "notes": ["The moments are spins alone, and a site's is that within a sphere whose radius is about 0.4 of its atom's shortest bond.", "A label such as Ni1 counts that element's sites, in the structure's order.", "Moments that are too large can reverse the polarisation's sign, as they do in iron.", "r²SCAN puts the magnetic metals Cr, Fe and Co too low in energy beside many of their compounds, so one that has been made can seem unstable, most of all where that element is among its competing phases.", "In our tests r²SCAN made most magnetic metals' net moments too large, a few by over half. A weak moment can be several times too large, and even a large one may not be real."], "caution": "Some of these results are doubtful; see the notes after them.", "values": {"magnetic_order": "ferrimagnetic", "kind_of_order_is_decided_in_this_method": true, "net_moment_μB_per_formula_unit": 1.95, "magnetisation_T": 0.24, "site_moments_μB": {"Cr": -2.53, "Ni1": 0.71, "Ni2": 0.85, "Ni3": 0.76, "Rh": 0.53}, "spin_polarisation_at_fermi_level_percent": -69, "list_of_orders": [{"order": "parallel spins on Cr with Ni1, Ni2, Ni3 and Rh opposed", "energy_meV_per_magnetic_atom": -40}, {"order": "spins opposed in all of the Cr–Cr pairs at 3.57 Å, all at 5.11 Å and half at 5.72 Å", "energy_meV_per_magnetic_atom": -22}, {"order": "spins opposed in all of the Cr–Cr pairs at 3.57 Å, none at 5.11 Å and none at 5.72 Å", "energy_meV_per_magnetic_atom": -0.8}, {"order": "parallel spins", "energy_meV_per_magnetic_atom": 0}]}, "structure": {"cell": {"a": 5.128, "b": 10.25, "c": 3.573}, "sites": [["Cr", "2a", 0, 0, 0], ["Ni", "2c", 0, 0.5, 0], ["Ni", "4g", 0.0054, 0.2495, 0], ["Ni", "4h", 0.2419, 0.6281, 0.5], ["Rh", "4h", 0.2462, 0.8764, 0.5]], "relaxed_in": "r²SCAN", "starting_structure": "a calculated one from the Alexandria database"}, "ground_state": {"method": "r²SCAN", "program": "dft", "energy_above_hull_meV_per_atom": 57}, "notes_on_the_results": {"notes": ["By their coarse meshes of k-points, the list's energies can be several meV off.", "The polarisation is averaged over about 0.1 eV, and is negative since it favours the minority spin.", "Spins are parallel out to 2.54 Å, and opposed in all of the Cr–Ni2 pairs at 2.56 Å and in all of the Cr–Ni1 pairs at 2.56 Å.", "This is the lowest state found from 11 collinear starts. The list's distances and energies, per Cr or Ni atom, are from rougher runs with fewer k-points, on the structure relaxed from parallel spins. With the two compared states relaxed and with the full k-points, the best other state whose large spins aren't parallel lies 19.3 meV per Cr or Ni atom higher. The list leaves out further states, from +1.4 up."]}}